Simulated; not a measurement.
{"formula": "TiMn4Al3", "space_group": "P4/mmm", "property": "magnetic moments under pressure", "method": {"name": "r²SCAN, from cells of slightly less and more volume with the shape and atoms relaxed, at 0 K", "program": "dft", "known_error": "In our tests of r²SCAN on three strongly magnetic metals, the net moment's fall with pressure was within 12% of the measured one in two of them, but three times too small in YFe₂, and in 29 crystals whose d ln m/d ln V was 1 or more, another meta-GGA found no magnetic order in half, and typically differed by a factor of two in the rest."}, "notes": ["r²SCAN can give V, Cr or Mn moments that are too large, or that the real metal lacks, and may then make it far too soft. In one test, on ten metals in which a third or more of the atoms were of those elements and had at least 1 μB, three bulk moduli were 24 to 43% below the measured ones, and the rest within 18%.", "The remaining notes are on the crystal's structure and ground state.", "r²SCAN can give a metal moments that are too large, or that the real one lacks, and can choose the wrong order.", "r²SCAN's large moments on Mn made several metals' volumes over 5% too large in our tests."], "values": {"log_moment_slope_with_log_volume": 1.09, "hydrostatic_bulk_modulus_GPa": 90.5}, "structure": {"cell": {"a": 3.095, "c": 11.857}, "sites": [["Ti", "1a", 0, 0, 0], ["Mn", "2h", 0.5, 0.5, 0.1257], ["Mn", "2h", 0.5, 0.5, 0.3765], ["Al", "1b", 0, 0, 0.5], ["Al", "2g", 0, 0, 0.249]], "relaxed_in": "r²SCAN", "starting_structure": "a calculated one from the Alexandria database"}, "ground_state": {"method": "r²SCAN", "program": "dft", "energy_above_hull_meV_per_atom": 52, "magnetic_order": "ferrimagnetic"}, "notes_on_the_results": {"notes": ["With 2% less and more volume (steps of 0.02 in ln V), and the shape and atoms relaxed, in the same magnetic order, the pressure changes by +1.87 and −1.75 GPa, which is a bulk modulus of 90.5 GPa. Each 1% of volume changes a by 0.35% and c by 0.29%.", "The integral of the spin density's size, which is 1.92 μB per atom, changes by −2.27% when squeezed and by +2.11% when stretched, so d ln m/d ln V is 1.09. The net moment changes by −0.243 and +0.227 μB per formula unit."]}, "run_times": {"this_property": ["r²SCAN relaxation in a fixed cell, 5 runs (8 atoms, 726 k-points, spin-polarised): from 7 s (1 step) to 17 s (3 steps) on 16 vCPUs, summing to 50 s."]}}